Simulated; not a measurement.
{"formula": "BaUS3", "space_group": "Imma", "property": "magnetic ground state among collinear orders", "method": {"name": "r²SCAN+rVV10", "program": "dft", "known_error": "On compounds of Ce, Yb and the actinides in our tests, it told rightly whether a magnet has a net moment or is an antiferromagnet in 29 of 41, and gave moments to 30 of 43 that have no magnetic order. Its competing phases and elements may have used any of our builds. Put on one zero, their energies agreed within 0.13 meV per atom in nine of ten, but about one magnetic run in fifty ended in another state."}, "notes": ["The moments are spins alone, and a site's is that within a sphere whose radius is about 0.4 of its atom's shortest bond.", "A label such as S1 counts that element's sites, in the structure's order.", "A partly filled 5f shell has several states in r²SCAN, and a calculation can end in one that is up to 0.1 eV per atom above the lowest, with another gap and another ranking of the magnetic orders.", "The moments on uranium are the spins alone, without the orbital moment, which opposes the spin and is usually as large or larger. The real moments on uranium, and their order, may be quite different, or they may vanish.", "r²SCAN puts the filled 5f levels of uranium too high and the empty ones too low, so the real gap may be much wider than r²SCAN's."], "caution": "Some of these results are doubtful; see the notes after them.", "structure": {"cell": {"a": 7.295, "b": 10.317, "c": 7.492}, "sites": [["Ba", "4e", 0, 0.25, 0.485], ["U", "4a", 0, 0, 0], ["S", "4e", 0, 0.25, 0.904], ["S", "8g", 0.25, 0.0555, 0.25]], "relaxed_in": "r²SCAN+rVV10", "starting_structure": "a calculated one from the Alexandria database"}, "values": {"magnetic_order": "ferromagnetic", "kind_of_order_is_decided_in_this_method": false, "net_moment_μB_per_formula_unit": 2.0, "magnetisation_T": 0.17, "site_moments_μB": {"U": 1.87, "S1": -0.05, "S2": -0.04}, "list_of_orders": [{"order": "spins opposed in all of the U–U pairs at 5.16 Å and half at 5.23 Å", "energy_meV_per_magnetic_atom": -22}, {"order": "spins opposed in none of the U–U pairs at 5.16 Å and half at 5.23 Å", "energy_meV_per_magnetic_atom": -17.6}, {"order": "spins opposed in half of the U–U pairs at 5.16 Å and half at 5.23 Å", "energy_meV_per_magnetic_atom": -6.3}, {"order": "parallel spins", "energy_meV_per_magnetic_atom": 0}, {"order": "spins opposed in all of the U–U pairs at 5.16 Å and all at 5.23 Å", "energy_meV_per_magnetic_atom": 26}]}, "ground_state": {"method": "r²SCAN+rVV10", "program": "dft", "energy_above_hull_meV_per_atom": 30}, "notes_on_the_results": {"notes": ["By their coarse meshes of k-points, the list's energies can be several meV off.", "Another structure of this formula, a measured one (COD 1562720) in space group Pnma, lies 18 meV per atom below the crystal.", "The magnetic order is undecided, since the states that were compared may fill their orbitals differently. The values are for the one that ends lowest. The pairs that S bridges at over 140° are U–S–U at 5.16 Å (149°) and 5.23 Å (155°).", "This is the lowest state found from eight collinear starts. The list's distances and energies, per U, are from rougher runs with fewer k-points, on the structure relaxed from parallel spins. With the two compared states relaxed and with the full k-points, the best other state lies 12.4 meV per U higher. The gap depends on the magnetic order: on the k-points of the final runs in r²SCAN+rVV10, an order with opposed spins at +12.4 meV per U has a gap about 0.4 eV wider than the given order's. The list leaves out further states, from +8.0 up.", "The rougher runs and the final ones disagree by far more than their k-points explain, so they probably reached different fillings of the orbitals. So the differences from parallel spins in the list aren't couplings of the spins, and the order is in doubt.", "Its bands and formation energy have no values with spin–orbit coupling, since the further runs for that didn't find the crystal's gap again, even without the coupling.", "The sizes of their spin moments in μB with the coupling, and in brackets without it, are: U 1.72 (1.86), net 1.87 (2.00) per formula unit."]}}